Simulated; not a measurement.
{"material": "amorphous Ga₆₄In₃₆ oxide", "family": "amorphous oxide semiconductors", "design": {"base": "In", "second": "Ga", "second_percent": 64, "third": null, "third_percent": 0, "fourth": null, "fourth_percent": 0}, "nominal_atomic_percent": {"Ga": 25.6, "In": 14.4, "O": 60.0}, "method": "The learned potential PET-MAD-S 1.6 cooled 6 melts of about 100 atoms (starting temperature 3100 to 3500 K) at 67 to 77 K/ps, with its pressure corrected to DFT's, to 45% of their starting temperature, and then to 300 K in a few ps. r²SCAN+rVV10 then relaxed each glass's atoms and volume at 0 K. Springs kept the hot anions from pairing. So fast a quench leaves more disorder than a real glass has, and the composition may really crystallise or unmix. VASP then calculated the cells in r²SCAN+rVV10 at one k-point, without spin. A cell counts as relaxed if no force is over 0.15 eV/Å. A learned potential proposes how the ions follow a strain or a field, and directions in which it slides are pinned. That can leave one cell's modulus a fifth too high. The moduli are Voigt's averages, an upper bound. Neighbours are counted within 1.32 times the cation's usual distance to its three nearest anions, and their means are over the cations. The mean bond length averages each kind of bond's median. The formation energy is from the elements' crystals and molecules, whose runs had their own cutoff and k-meshes, with no correction. The electrons' responses are plain r²SCAN's. ε∞ is from our DFT code, by perturbation theory on a 3×3×3 mesh, with the cells as VASP had relaxed them. The ions' part of κ is VASP's, with Born charges from a finite field at one k-point. The spectrum is VASP's, of independent electrons on a 3×3×3 mesh, with the empty bands raised by HSE06's shift. Tauc's line is fitted where α is 30,000 to 200,000 per cm, and no gap is given where it ends well below the cells' lowest transitions. The index is at 633 nm, from our DFT code's ε∞, with that spectrum's dispersion.", "check_against_measurements": {"summary": "Against measurements on dense films and bulk glasses of oxides and oxynitrides, this method's mean error, and its root-mean-square error in a change, were: density 1% low and 5% (45 cases); Young's modulus 18% low and 21% (29 cases); index 1% high and 3% (34 cases); dielectric constant κ 3% low and 37% (76 cases); Tauc gap 13% low and 23% (31 cases, and 1 with no value). Over amorphous materials of all sorts, they were 1% high and 2% for 50 bond lengths, and 1% high and 13% for 53 coordination numbers. No formation energy or thermal conductivity was compared. Those cases had ε∞ from VASP's finite field at one k-point, so the index and κ with our DFT code's ε∞ haven't been compared with measurements.", "properties": {"density": {"bar": "met", "least_change_taken_as_resolved": "12%"}, "Young's modulus": {"bar": "missed, with an error in a change of 21% (23% among films), against a bar of 11% and 64% for predicting no change", "least_change_taken_as_resolved": "26%"}, "refractive index": {"bar": "missed, with an error in a change of 4.1% among films, against a bar of 3.5% and 19% for predicting no change", "least_change_taken_as_resolved": "7%"}, "dielectric constant κ": {"bar": "missed, with an error in a change of 37% (45% among films), against a bar of 15% and 90% for predicting no change", "least_change_taken_as_resolved": "57%"}, "mean bond length": {"bar": "missed, with an error in a change of 2.7% among films, against a bar of 2% and 22% for predicting no change", "least_change_taken_as_resolved": "4%"}, "mean coordination number": {"bar": "missed, with an error in a change of 13% (15% among films), against a bar of 10% and 69% for predicting no change", "least_change_taken_as_resolved": "17%"}}}, "density_g_per_cm3": {"mean": 5.868, "standard_error": 0.054, "cells": 6}, "youngs_modulus_gpa": {"mean": 115.838, "standard_error": 4.418, "cells": 6}, "refractive_index": {"mean": 2.009, "standard_error": 0.008, "cells": 4}, "static_dielectric_constant": {"mean": 13.196, "standard_error": 0.454, "cells": 4}, "mean_coordination": {"mean": 4.925, "standard_error": 0.03, "cells": 6}, "mean_bond_length_angstrom": {"mean": 1.993, "standard_error": 0.005, "cells": 6}, "formation_energy_ev_per_atom": {"mean": -1.928, "standard_error": 0.008, "cells": 6}, "reuss_lower_bound_on_youngs_modulus_gpa": 106.089, "neighbours": {"Ga": {"O": {"number": 4.578, "median_distance_angstrom": 1.89}}, "In": {"O": {"number": 5.547, "median_distance_angstrom": 2.145}}, "O": {"Ga": {"number": 1.958, "median_distance_angstrom": 1.89}, "In": {"number": 1.325, "median_distance_angstrom": 2.145}}}, "notes_on_the_results": {"remarks": ["HSE06's highest filled and lowest empty levels at Γ, which may be a defect's, lie 2.99, 2.93, 2.82, 2.97 eV apart in the cells. It puts the six levels on each side of the gap 1.16 eV further apart, on average, than r²SCAN does.", "No Tauc gap is given, since the fitted line ends below the cells' lowest transitions.", "The cells' own indices are 2.017, 2.028, 1.997, 1.995, and those cells' mean density is 5.828 g/cm³."]}, "run_times": ["r²SCAN response to a field in our DFT code, 4 runs (100 atoms): 25 to 39 s each on one H100."]}